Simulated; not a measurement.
{"formula": "RbCl", "space_group": "Fm-3m", "property": "the optical frequencies, with the atoms that move in each", "method": {"name": "lattice dynamics at Γ, starting from the crystal as relaxed in MS2", "program": "VASP 6.6.1", "run_in": "MS2", "as_run": ["VASP calculated the vibrations at Γ from displacements in MS2, for the relaxed crystal."], "in_general": "The harmonic frequencies at the zone centre of the primitive cell are calculated in the ground state's own method and magnetic order, for a metal or an insulator. They leave out the longitudinal shift, anharmonicity and the rest of the zone, so they can't show that a crystal is stable. Against 15 or more crystals' measurements, r²SCAN's and HSE06's highest frequency was typically 2 or 3% off, more if soft. Our DFT code gives the force constants, or VASP the forces on displaced atoms, from which our own scripts take them. The scripts impose the crystal's symmetry and the acoustic sum rule, and find the modes."}, "notes": ["VASP calculated the vibrations at Γ from displacements in MS2, for the relaxed crystal."], "values": {"lowest_optical_vibration_at_Γ_in_cm⁻¹": 112, "highest_vibration_at_Γ_without_the_longitudinal_shift_in_cm⁻¹": 112}, "structure": {"cell": {"a": 6.593}, "sites": [["Rb", "4a", 0, 0, 0], ["Cl", "4b", 0.5, 0.5, 0.5]], "relaxed_in": "MS2", "starting_structure": "a measured one from the Crystallography Open Database"}, "notes_on_the_results": {"notes": ["Optical vibrations at Γ in cm⁻¹: 112 (×3). Its kinetic energy is 71% Cl and 29% Rb. In a polar crystal these are the transverse frequencies.", "Each element's frequency in cm⁻¹, if one of its atoms moved in every primitive cell, all in step, with the other atoms held, as a root mean square over sites and directions: Rb 61 and Cl 95. The root mean square of all the frequencies at Γ, with the three acoustic ones as zero, is 79 cm⁻¹."]}, "run_times": {"this_calculation": ["VASP, MS2 forces in one displaced cell for Γ phonons, 2 runs (2 atoms, 5×5×5 k-mesh): 22 to 26 s each on 16 vCPUs (AMD EPYC)."]}}